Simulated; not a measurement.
{"formula": "KLiTiTe3", "space_group": "P2_1/m", "property": "relaxed structure and formation energy", "method": {"name": "r²SCAN+rVV10", "program": "dft"}, "notes": ["The values with spin–orbit coupling rest on a further run, with no atom moved. All the others leave it out. The states at the Fermi level that it has with the coupling are averaged over about 0.1 eV.", "The hull is built from a list of measured and predicted phases of these elements, in the same method. Most of those were relaxed by a learned potential and then loosely by DFT, which in a few left the potential's cell as it was.", "In our tests the cohesive energies of 22 transition metals missed by 0.4 eV per atom on average, and a compound carries its elements' errors in proportion.", "A label such as Te1 counts that element's sites, in the structure's order.", "The formation energy is relative to bcc K, bcc Li, ω-Ti (lower in r²SCAN+rVV10 than its usual form) and trigonal Te.", "Our list of phases has no other structure of this formula, so none was compared.", "With spin–orbit coupling a gap in r²SCAN+rVV10 is usually too narrow, so it needn't be nearer the real one than the gap without."], "caution": "Some of these results are doubtful; see the notes after them.", "values": {"formation_energy_eV_per_atom": -1.019, "energy_above_hull_meV_per_atom": 27, "cohesive_energy_eV_per_atom": 3.51, "band_gap_eV": 0.12, "gap_is_direct": false, "least_direct_gap_eV": 0.14, "density_g_per_cm3": 4.57, "volume_Å3_per_atom": 28.87, "magnetic_order": "none", "formation_energy_with_spin_orbit_eV_per_atom": -1.014, "band_gap_with_spin_orbit_eV": 0.0, "states_at_fermi_level_with_spin_orbit_per_eV_per_atom": 0.06, "dimensions_of_bonding": 3, "is_polar": false, "nearest_neighbours_Å": {"Li–Te": 2.68, "Ti–Te": 2.73, "K–Te": 3.48}, "neighbours": {"K": "7 Te at 3.48 to 3.69 Å", "Li": "4 Te (1 at 2.68, 2 at 2.70 and 1 at 2.81 Å), 2 Li at 2.94 Å and 2 Ti at 3.32 Å [LiTe₄ tetrahedron, angles 98 to 116°]", "Ti": "6 Te (1 at 2.73, 2 at 2.80 and 3 at 2.84 Å) and 2 Li at 3.32 Å [TiTe₆ octahedron, angles 80 to 103°]", "Te1": "1 Li at 2.68 Å, 2 Ti at 2.80 Å and 2 K at 3.59 Å", "Te2": "3 Li (2 at 2.70 and 1 at 2.81 Å), 1 Ti at 2.73 Å and 3 K (2 at 3.56 and 1 at 3.69 Å)", "Te3": "3 Ti at 2.84 Å and 2 K at 3.48 Å"}, "shortest_distances_of_other_pairs_Å": {"K–Li": 3.95}, "lowest_mixture_of_other_formulas": [{"formula": "TiTe2", "space_group": "P-3m1", "share_of_atoms": 0.5, "formation_energy_eV_per_atom": -0.83, "structure_is_from": "the Materials Project"}, {"formula": "KLiTe", "space_group": "P4/nmm", "share_of_atoms": 0.5, "formation_energy_eV_per_atom": -1.26, "structure_is_from": "the Materials Project"}], "energy_above_that_mixture_meV_per_atom": 27}, "structure": {"cell": {"a": 8.458, "b": 4.083, "c": 10.691, "beta": 110.24}, "sites": [["K", "2e", 0.2288, 0.25, 0.1973], ["Li", "2e", 0.429, 0.25, 0.8971], ["Ti", "2e", 0.8067, 0.25, 0.3387], ["Te", "2e", 0.4093, 0.25, 0.6413], ["Te", "2e", 0.7635, 0.25, 0.0736], ["Te", "2e", 0.9469, 0.25, 0.6212]], "relaxed_in": "r²SCAN+rVV10", "before_relaxation": {"source": "a calculated one from the Alexandria database", "space_group": "P2_1/m", "cell": {"a": 8.758, "b": 4.074, "c": 10.853, "beta": 111.57}, "sites": [["K", "2e", 0.2307, 0.25, 0.2024], ["Li", "2e", 0.4291, 0.25, 0.8965], ["Ti", "2e", 0.8062, 0.25, 0.3375], ["Te", "2e", 0.4034, 0.25, 0.6416], ["Te", "2e", 0.7607, 0.25, 0.0742], ["Te", "2e", 0.9505, 0.25, 0.6199]]}}, "notes_on_the_results": {"notes": ["DFT reaches this structure both by itself and after a learned potential has taken the relaxation's first steps. No distortion of lower symmetry was looked for, except any that an order of spins or orbitals brings, so the crystal may be unstable against one.", "With a gap as narrow as this crystal's, r²SCAN+rVV10 can put the wrong valley lowest, as it does in Ge.", "Through its 4 Te, Li shares edges with 2 Li and 2 Ti, and corners with 2 Li (Li–Te–Li 98°) and 1 Ti. Through its 6 Te, Ti shares edges with 2 Li and 4 Ti, and a corner with 1 Li. That count leaves out K.", "No moments survive from a start with parallel spins.", "The band gap is indirect, from Γ to the zone-boundary point k = (0, 0, 0.5). The least direct gap lies at Γ. Here k is in the reciprocal axes of the conventional cell.", "With spin–orbit coupling it has no gap, as the valence and conduction bands touch.", "In r²SCAN+rVV10, a gap as narrow as this crystal's is often half the real one, or less."], "on_the_method": {"known_error": "On compounds with a large volume per atom in our tests, it missed measured formation enthalpies by 0.06 eV per atom and volumes by 1.7% on average. Its competing phases and elements may have used any of our builds. Put on one zero, their energies agreed within 0.13 meV per atom in nine of ten, but about one magnetic run in fifty ended in another state."}}, "run_times": {"relaxation_and_ground_state": ["The learned potential PET-MAD, first guess at the structure, which DFT may not use (12 atoms): 25 s on 4 vCPUs (Intel Xeon).", "r²SCAN+rVV10 single point, 5 runs (12 atoms): from 10 s (36 k-points, light settings) to 29 s (30 k-points, spin-polarised) on 4 vCPUs (Intel Xeon), summing to 94 s.", "r²SCAN+rVV10 single point, 3 runs (12 atoms): from 5 s (144 k-points) to 16 s (120 k-points) on 16 vCPUs, summing to 32 s.", "r²SCAN+rVV10 relaxation, 3 runs (12 atoms): from 4 s (60 k-points, 2 steps) to 9 s (60 k-points, 8 steps) on 16 vCPUs (AMD EPYC), summing to 17 s.", "r²SCAN+rVV10 single point with band energies, 4 runs (12 atoms, 60 k-points): from 5 s (bands at 32 k-points) to 23 s (bands at 133 k-points) on 16 vCPUs, summing to 50 s.", "r²SCAN+rVV10 single point with band energies (12 atoms, 60 k-points, bands at 10 k-points): 19 s on 4 vCPUs (Intel Xeon).", "r²SCAN+rVV10+SOC single point with band energies (12 atoms, 36 k-points, bands at 14 k-points): 30 s on 16 vCPUs (Intel Xeon).", "r²SCAN+rVV10+SOC single point with density of states (12 atoms, 70 k-points, 560-point k-mesh for the density of states): 68 s on 16 vCPUs (Intel Xeon).", "Together these used 62 vCPU-minutes."]}}